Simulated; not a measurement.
{"formula": "RbCdVBr6", "space_group": "C2", "property": "refractive index and optical absorption", "method": {"name": "r²SCAN+U+rVV10 by independent particles, moved to HSE06's gap, without excitons, local fields, phonons or spin–orbit coupling", "program": "dft", "known_error": "We have no test on magnets, and in our tests on 54 other crystals with direct gaps over 1.2 eV, it missed the refractive index measured below the gap by 3% on average."}, "notes": ["In a magnet one shift for all transitions is crude, and those within an ion's own shell, which colour many such crystals, are missing.", "The onsets share the error of HSE06's gap. In our tests on 44 magnetic insulators of 3d metals, HSE06 missed the measured gap, mostly an edge of absorption, by 0.7 eV on average, and was usually too wide.", "The remaining notes are on the crystal's structure and ground state.", "The crystal's structure is within 0.1 Å of space group P312.", "In our tests on five chlorides and bromides, the gap in r²SCAN with a U was up to 1.5 eV too narrow.", "r²SCAN+U+rVV10 can choose the wrong magnetic order, or give one to a crystal that really has none.", "With a U, an order of the d orbitals can distort a crystal far more than it really does."], "caution": "The crystal's structure or ground state is in some doubt; see the notes after the results.", "values": {"refractive_index_at_long_wavelengths": 1.83, "electronic_permittivity": 3.36, "refractive_index_at_589_nm": 1.89, "refractive_index_at_589_nm_by_polarisation": {"at 16° from c": 1.86, "at 10° from b": 1.91, "at 19° from a": 1.91}, "birefringence_at_long_wavelengths": 0.039, "birefringence_at_589_nm": 0.053, "abbe_number": 16, "onset_of_direct_absorption_at_1_per_μm_eV": 2.85, "onset_above_band_gap_eV": 0.1, "onset_of_direct_absorption_at_10_per_μm_eV": 4.73, "direct_absorption_at_589_nm_per_μm": 0, "efficiency_of_an_ideal_solar_cell_0.5_μm_thick_by_direct_absorption_percent": 4.9}, "structure": {"cell": {"a": 6.904, "b": 11.981, "c": 7.375, "beta": 90.44}, "sites": [["Rb", "2a", 0, 0, 0], ["Cd", "2b", 0, 0.3331, 0.5], ["V", "2b", 0, 0.6675, 0.5], ["Br", "4c", 0.1232, 0.5106, 0.7084], ["Br", "4c", 0.1677, 0.8081, 0.706], ["Br", "4c", 0.1999, 0.178, 0.7031]], "relaxed_in": "r²SCAN+U+rVV10 (U = 1 eV on V)", "starting_structure": "a calculated one from the Alexandria database"}, "ground_state": {"method": "r²SCAN+U+rVV10", "program": "dft", "energy_above_hull_meV_per_atom": 48, "magnetic_order": "antiferromagnetic"}, "notes_on_the_results": {"notes": ["Every transition is moved up by 1.28 eV, which makes the least direct gap 2.79 eV, as in HSE06. The band gap in HSE06 is 2.75 eV, and without phonons nothing is absorbed between the two.", "The transition across r²SCAN+U+rVV10's least direct gap is forbidden or nearly so: its Kane energy 2|p|²/m is under 0.01 eV. No transition at that point up to 3.0 eV higher has a mean Kane energy of 1 eV.", "Some polarisation reaches 1 per μm at 2.81 eV, and at 3.16 eV all of them do, a spread of 0.35 eV. The first polarisation lies at 40° from b and the last at 18° from c, 83° apart. In between, the strongest absorption falls back to 0.65 per μm, at 3.07 eV.", "Up to 10 eV, the mean ε₂, smoothed by 0.1 eV, has 5 peaks, of which the lowest in energy and the most prominent are 0.67 at 3.8 eV, 3.5 at 6.3 eV, 3.1 at 7.1 eV and 3.6 at 9.1 eV.", "Sunlight (AM1.5G) offers 3.5 mA/cm² above the band gap of 2.75 eV, of which a film 500 nm thick on a mirror, with no reflection at its front, absorbs 2.2. With only the radiative loss of a perfect absorber with that gap, a film's efficiency would be 4.9%.", "The remaining notes are on the crystal's structure and ground state.", "The crystal's relaxation began in space group P312 with 9 atoms in the primitive cell, and didn't keep that symmetry."]}, "run_times": {"this_property": ["HSE06 single point with band energies (18 atoms, 12 k-points, bands at 6 k-points, spin-polarised): 90 s on 32 vCPUs (Intel Xeon).", "r²SCAN+U+rVV10 single point with independent-particle optics (18 atoms, 72 k-points, 36-point k-mesh for the optics, 199 bands, k·p interpolation between the k-points, spin-polarised): 4.0 min on 16 vCPUs (Intel Xeon).", "r²SCAN+U+rVV10 single point with independent-particle optics (18 atoms, 72 k-points, 1 k-point for the optics, 46 empty bands, spin-polarised): 5.5 min on 16 vCPUs (Intel Xeon).", "Together these used 3.3 vCPU-hours."]}}